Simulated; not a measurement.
{"formula": "KCe2Cl6", "space_group": "C2/c", "property": "effective masses", "method": {"name": "r²SCAN+U without spin–orbit coupling or phonons, as the bare bands' conductivity masses, averaged over each edge's carriers at 300 K", "program": "The DFT code and BoltzTraP2 26.3.1"}, "notes": ["A carrier's mass is the harmonic mean over directions.", "The distance to the next band is the least at one k-point, among the states within 0.1 eV of the edge.", "The moments are held in their order, which a real crystal may have lost at 300 K. Another order, even of nearly the same energy, can halve or double a heavy mass.", "Values are capped at 50 mₑ. A heavier mass is only rough, and the interpolation's noise can make it far too light.", "These masses can depend strongly on the U, and with the same U two codes differed by a quarter in one of our tests. Real carriers in such a crystal may hop as small polarons, which are left out.", "Coordinates of k are in the reciprocal axes of the conventional cell.", "The remaining notes are on the crystal's structure and ground state.", "In our tests on UO₂, CeO₂ and CeF₃, the gap in r²SCAN+U was about 1 to 3 eV too narrow (against the measured gaps in Chen and Kaltsoyannis, J. Phys. Chem. C 126, 11426, 2022; Lukens et al., Chemical Science, 2023; and Itoh et al., Journal of Luminescence, 2009).", "r²SCAN+U can choose the wrong magnetic order, or give one to a crystal that really has none."], "caution": "Some of these results are doubtful; see the notes after them.", "structure": {"cell": {"a": 17.216, "b": 8.957, "c": 7.994, "beta": 103.61}, "sites": [["K", "4e", 0, 0.1635, 0.25], ["Ce", "8f", 0.2431, 0.0047, 0.8717], ["Cl", "8f", 0.1182, 0.0011, 0.0584], ["Cl", "8f", 0.1712, 0.3133, 0.3379], ["Cl", "8f", 0.1735, 0.3165, 0.8331]], "relaxed_in": "r²SCAN+U (U = 1 eV on Ce)", "starting_structure": "a calculated one from the Alexandria database"}, "values": {"electron_mass_mₑ": 31, "electron_masses_by_direction_mₑ": {"along c": 12, "along b": "over 50", "normal to the bc plane": "over 50"}, "electron_density_of_states_mass_mₑ": 14, "effective_density_of_conduction_states_at_300_K_per_cm3": 1.3e+21, "conduction_bottom_at": "zone-boundary point k = (1, 0, −0.5)", "distance_to_the_next_conduction_band_of_its_spin_eV": 0.1, "hole_mass_mₑ": 23, "hole_masses_by_direction_mₑ": {"along c": 7.9, "along b": "over 50", "normal to the bc plane": "over 50"}, "hole_density_of_states_mass_mₑ": 14, "effective_density_of_valence_states_at_300_K_per_cm3": 1.3e+21, "valence_top_at": "zone-boundary point k = (0, 0, 0.5)", "distance_to_the_next_valence_band_of_its_spin_eV": 0.83}, "ground_state": {"method": "r²SCAN+U", "program": "dft", "energy_above_hull_meV_per_atom": 0, "magnetic_order": "antiferromagnetic", "kind_of_order_is_decided_in_this_method": false}, "notes_on_the_results": {"notes": ["The conduction band comes within 0.02 eV of its bottom at the zone-boundary point k = (0, 0, 0.5) too.", "Electrons, whose edge lies at the zone-boundary point k = (1, 0, −0.5): 11.7 mₑ along c, 80 along b and 7800 normal to the bc plane, with a harmonic mean of 30.5. Their band comes within 0.02 eV of that edge at the zone-boundary point k = (0, 0, 0.5), where the gap counts as direct. Their density-of-states mass, with all bands and valleys, is 13.7 mₑ. At the edge's own wavevector, the next band of its spin lies 0.78 eV higher. Among the states within 0.1 eV of the edge, that vertical distance falls to about 0.10 eV.", "Holes, whose edge lies at the zone-boundary point k = (0, 0, 0.5): 7.93 mₑ along c, 300 along b and 330 normal to the bc plane, with a harmonic mean of 22.6. Their density-of-states mass, with all bands and valleys, is 14.2 mₑ. At the edge's own wavevector, the next band of its spin lies 1.00 eV lower. Among the states within 0.1 eV of the edge, that vertical distance falls to about 0.83 eV.", "HSE06 puts the conduction bottom at zone-boundary point k = (1, 0, 0), so the electrons' masses may differ from these.", "HSE06 puts the valence top at zone-boundary point k = (0.5, 0.5, −0.5), so the holes' masses may differ from these.", "The gap of these bands, 0.27 eV, is well under HSE06's, 1.21, so their edges may be other states than the real ones, or have other shapes.", "The conduction band may be cerium's 4f, which r²SCAN misplaces.", "The remaining notes are on the crystal's structure and ground state.", "The lowest calculated mixture of competing phases rests on the fitted energy of Ce, with which that metal's compounds are usually off by 0.1 eV for each of its atoms, and seldom by over 0.3. Alloys and other metal-rich compounds of Ce are left out in r²SCAN+U, and one of them might lower the mixture.", "The magnetic order is undecided, since the states that were compared may fill their orbitals differently.", "A distortion to a lower symmetry strains the crystal by up to 0.5% and shifts atoms by up to 0.07 Å, which is averaged out in the structure that is given."], "on_the_method": {"known_error": "We have no test on magnets or on bands as narrow as its electrons' and holes', whose masses depend strongly on the functional and the U, and whose real carriers often hop as small polarons."}}, "run_times": {"this_property": ["r²SCAN+U single point with band energies, 4 runs (18 atoms, 80 k-points, spin-polarised): from 3.4 min (bands at 61 k-points) to 20 min (bands at 237 k-points) on 16 vCPUs, summing to 43 min.", "BoltzTraP2, band interpolation and Boltzmann transport (18 atoms, 6 bands, 266 irreducible k-points): 3 s on 4 vCPUs (AMD EPYC).", "Together these used 12 vCPU-hours."]}}